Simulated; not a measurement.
{"film": "amorphous In–Ga–Zn oxide (In:Ga:Zn = 4:1:1)", "defect": "one H in an oxygen vacancy", "method": "Plane-wave PAW DFT in VASP 6.6.1, with the potentials In_d, Ga_d_GW, Zn, O and H, at 450 eV, in a periodic amorphous cell of about 72 metal atoms, made self-consistent at the one k-point (¼, ¼, ¼). Each run begins with a rough one in PBEsol, which in a charged cell gives a BRMIX warning, as it starts from neutral atoms. Every run is a single point at a structure that r²SCAN relaxed in our DFT code, in a cell that a learned potential had quenched. A defect's structure is a minimum from a search about one site. It needn't be the lowest there, nor its charge the stable one. The cell has one defect for about 100 O, and a uniform background cancels any charge. Its O are matched to the perfect film's by the least movement, which also names any vacant site, and a distance from the defect is from the nearest of that site and its H. r²SCAN and LAK are meta-GGAs, and HSE06 is a screened hybrid. A quadrupole coupling, as NMR sees it, is C_Q = eQV_zz/h, where V_zz is the largest principal value in size of the electric field gradient at the nucleus, with the atoms at rest and no spin. η is that tensor's asymmetry, from 0 to 1, and near 1 the sign of C_Q means little. Q is 2.85783 for ²H, −25.58 for ¹⁷O, 772 for ¹¹⁵In, 107 for ⁷¹Ga and 122 for ⁶⁷Zn, in mb (Pyykkö, Mol. Phys. 116, 1328, 2018), the last good to 8%. The cores are frozen, so their polarisation is left out. The atoms described are any H, any hydroxyl's O, the nearest metal to any H on metal and, where electrons are trapped, the nearby metal or pair of metals whose spheres gain most s electrons in r²SCAN. Beside an H, those must also match the metals that hold the electrons in our DFT code. If that leaves no O or no metal, the most changed one is added, which is that within 4 Å whose 1s level the defect moves most, up or down. In, Ga and Zn count as bonded to O within 2.65, 2.35 and 2.5 Å, and to H within 2.45, 2.2 and 2.25, and H to O within 1.3.", "film's_making": "The film is modelled by 7 cubic, periodic and stoichiometric cells of 174 atoms, with no surface and no hydrogen of their own. A learned potential cooled each from a melt, at 10 K/ps from 1,900 to 700 K, at no pressure. 1 more of this film's cells was dropped for beginning to crystallise. r²SCAN relaxed the cells to zero pressure, though a cube keeps a shear stress of about 1 GPa, and aged them: it put a vacancy (neutral, and +2) or a proton at each O, or a hydride beside each metal atom, relaxed, undid that and relaxed again, and kept any form that was over 0.04 eV lower with no O–O or metal–metal bond. A wider search can still find lower ones. A sputtered or ALD film isn't made so, and its structure may differ.", "known_errors": "Against PySCF's r²SCAN with all electrons in 11 small molecules, the gradients at In, Ga and Zn were on average 10 to 12% too small with the usual potentials, and 2 to 4% with semicore ones, which free the next s and p shells. With either they were about 4% too small at O, and 3% too large at H. In four cells of amorphous InGaZnO₄, semicore potentials raised In's by 10%, Ga's by 9% and Zn's by 4%. No value here is corrected for that. In five defects' cells with the usual potentials, a cutoff of 600 eV or four k-points moved an element's in r²SCAN by under 1% on average. No larger cell was tried, and no second code has repeated a film.", "lab_check": "Against seven measured couplings of Zn, Ga and O in crystalline oxides and hydroxides, r²SCAN's median miss was 20%, which misses our bar of 15%, LAK's 20% and HSE06's 18%. r²SCAN's were 20 to 26% too small at three Ga, 43% at the one Zn, and up to 17% too large at three O. With semicore potentials, which we tried afterwards, its median miss was 18%. We found none at In or H, or in a film.", "series": "Quadrupole couplings: single H atoms in oxygen vacancies in amorphous In–Ga–Zn oxide (In:Ga:Zn = 4:1:1)", "cell": {"name": "cell 4, site 98", "atoms_with_no_defect": "In48 Ga12 Zn12 O102", "side_Å": 13.05, "film's_density_g/cm³": 6.37}, "charge": "+1", "hydrogen_is": "H on metal", "metals_about_the_vacant_site_in_the_perfect_film": "In3Zn", "atoms_within_4_Å_of_the_defect_or_described_below,_by_their_numbers_in_this_cell,_xyz_in_Å": "the vacant site: -0.18 0.11 0.19; H 173: 0.00 0.00 0.00; In 22: 1.04 1.26 -0.91; Zn 62: 0.98 -1.53 1.21; In 37: -2.07 -0.63 -0.78; In 17: -1.03 1.96 1.52; O 133: -2.49 1.12 0.32; O 102: 0.74 1.13 2.37; O 73: -0.78 -1.74 -1.96; O 76: -2.25 -1.49 1.50; O 95: 1.19 -2.66 -0.28; Zn 61: 1.29 -1.72 -2.03; O 115: 2.42 -0.15 -1.71; O 157: 0.11 3.08 0.17; O 110: 2.85 -0.73 1.27; O 142: 2.57 1.92 0.40; O 117: 0.19 1.88 -2.66; O 98: 0.35 -1.72 2.97; Ga 54: 2.57 0.99 2.05; O 130: -2.08 0.98 3.20; O 134: -2.66 0.65 -2.57; Ga 53: -3.29 -0.24 2.41; In 3: -0.07 0.46 4.16", "nuclei": [{"nucleus": "²H of atom 173", "is": "an H on metal", "neighbours_(and_how_many_O_each_metal_has)": "In at 1.87 Å (4 O), Zn at 2.18 Å (3 O), In at 2.30 Å (5 O); nearest O at 2.73 and 2.73 Å", "C_Q_MHz": {"r²SCAN": 0.036, "LAK": 0.037, "HSE06": 0.037}, "η": {"r²SCAN": 0.36, "LAK": 0.35, "HSE06": 0.4}}, {"nucleus": "¹⁷O of atom 133", "is": "the most changed O within 4 Å", "neighbours_(and_how_many_O_each_metal_has)": "In at 2.08 Å (5 O), In at 2.10 Å (5 O), In at 2.13 Å (6 O)", "from_the_defect_Å": 2.52, "in_the_perfect_film": "In at 2.13 Å (6 O), In at 2.14 Å (6 O), In at 2.20 Å (6 O)", "moved_from_there_Å": 0.3, "in_the_perfect_film_in_r²SCAN": {"C_Q_MHz": 1.81, "η": 0.82}, "C_Q_MHz": {"r²SCAN": 2.67, "LAK": 2.42, "HSE06": 2.89}, "η": {"r²SCAN": 0.62, "LAK": 0.65, "HSE06": 0.6}}, {"nucleus": "¹¹⁵In of atom 22", "is": "the nearest metal to an H on metal", "neighbours": "O at 2.04, 2.12, 2.12 and 2.31 Å; H at 1.87 Å; nearest metal Zn at 3.19 Å", "from_the_defect_Å": 1.87, "in_the_perfect_film": "O at 2.04, 2.09, 2.12, 2.12 and 2.29 Å; nearest metal In at 3.20 Å", "moved_from_there_Å": 0.09, "in_the_perfect_film_in_r²SCAN": {"C_Q_MHz": 146, "η": 0.92}, "C_Q_MHz": {"r²SCAN": -143, "LAK": -142, "HSE06": -151}, "η": {"r²SCAN": 0.61, "LAK": 0.58, "HSE06": 0.62}}], "other_atoms_within_4_Å": {"columns": "the atom (and its neighbours), its distance from the defect in Å, C_Q in MHz in the perfect film in r²SCAN, the same here in r²SCAN, LAK and HSE06, and η here in r²SCAN", "rows": ["Zn 62 (3 O and 1 H, was 4 O) 2.18 -20.3 37.6 38.3 38.2 0.87", "In 37 (5 O and 1 H, was 6 O) 2.25 269 -248 -248 -265 0.99", "In 17 (5 O, was 6 O) 2.43 108 -87 -85 -92 0.92", "O 102 (In2Ga) 2.57 5.10 5.05 4.73 5.27 0.78", "O 73 (In2Zn) 2.73 4.52 5.20 4.79 5.48 0.46", "O 76 (In3Ga) 2.93 -3.12 -3.05 -2.97 -3.10 0.57", "O 95 (In2Zn2) 2.93 2.17 -2.53 -2.43 2.59 0.99", "Zn 61 (4 O) 2.96 -15.5 -14.9 -15.2 -15.4 0.74", "O 115 (In2Zn2) 2.97 1.98 1.94 1.82 2.04 0.84", "O 157 (In4) 2.98 1.17 -1.24 -1.14 -1.34 0.65", "O 110 (InGaZn2) 3.20 -2.02 2.20 2.10 2.23 0.73", "O 142 (In3Ga) 3.23 2.02 2.07 1.97 2.14 0.45", "O 117 (In3) 3.26 6.07 6.19 5.75 6.49 0.58", "O 98 (In3Zn) 3.37 1.50 1.75 1.58 1.86 0.91", "Ga 54 (5 O) 3.44 13.6 13.1 13.0 13.5 0.85", "O 130 (In2Ga2) 3.67 4.11 3.54 3.49 3.56 0.23", "O 134 (In3Ga) 3.75 2.29 2.19 2.03 2.31 0.46", "Ga 53 (4 O) 3.84 -24.8 -23.8 -24.0 -25.1 0.70", "In 3 (6 O) 3.99 219 208 205 216 0.82"]}, "run_times": ["r²SCAN ground state, with core levels and field gradients, in VASP, 2 runs (174 atoms): 719 to 749 s each on 16 vCPUs (AMD EPYC).", "LAK ground state, with core levels and field gradients, in VASP (174 atoms): 1,085 s on 16 vCPUs (AMD EPYC).", "HSE06 ground state, with core levels and field gradients, in VASP (174 atoms): 4,547 s on 16 vCPUs (AMD EPYC)."]}